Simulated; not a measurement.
{"material": "amorphous Ba₂La₂O₅ on GaN", "family": "amorphous insulators on GaN and silicon carbide", "design": {"channel": "GaN", "host": "Ba", "guest": "La", "share": 0.5, "nitrogen": 0}, "what": "one cell of amorphous Ba₂La₂O₅", "formula": "Ba20La20O50", "method": "Quenched from the melt with the learned potential PET-MAD, which also gave the vibrations, and relaxed with its cell in r²SCAN (our DFT code). The gap with vibrations is from one snapshot, so its difference from the gap at rest is noisy. A gap is at Γ. It passes over one filled level for every 20 anions, and up to as many empty ones that are spread over fewer than ten atoms. The optical permittivity is from r²SCAN in VASP.", "check_against_measurements": {"summary": "Barriers for holes were compared with 18 photoemission values from three groups, mostly of simple oxides on GaN. A change of insulator within one group's values was 0.63 eV off, against 1.03 eV for predicting no change, but among the metal oxides alone it was hardly better than predicting no change. Barriers for electrons failed the same check (1.6 eV off, no better than no change), and oxynitrides, the interface's own dipole and the other properties are unchecked.", "properties": {"barrier for holes": {"bar": "missed, with an error in a change of 0.63 eV, where 0.5 was allowed and predicting no change gives 1.03", "least_change_taken_as_resolved": "0.65 eV"}}, "failed": {"barrier for electrons": "an error in a change of 1.63 eV, against a bar of 0.50 and 1.60 for predicting no change"}}, "known_limit": "Against 12 measured cases on GaN and SiC, ten of this method's conduction edges were within about 0.8 eV, as often high as low. MgO's was about 3 eV too low, and that of an oxide of Al and Ti 1.5 eV too high. So a change in the barrier for electrons between insulators was no better than predicting none.", "caveats": ["By our own rule, a cell is partly crystallised if its cations' strongest Bragg peak is over half a perfect crystal's. Glassy ones have 0.15 to 0.4 of it, and some lie between.", "The hybrid's gaps of these glasses can miss those of real films by about 2 eV either way. Silica's is 9.9 eV against a measured 8.9 (Afanas'ev and Stesmans, 2000), and MgO's barriers on GaN are 2.3 eV for holes and 0.1 for electrons, against a measured 1.2 and 2.8 (Supardan and colleagues, 2019)."], "quench_ps": 13.8, "partly_crystallised": false, "density_g_cm3": 5.324, "optical_permittivity_zz": 3.719, "gap_ev": {"r2scan": 2.427, "hse06": 3.264, "dielectric_dependent_pbe0": 4.13, "dielectric_dependent_pbe0_with_vibrations": 3.893}, "cations": {"Ba": {"anions_around": 5.35, "median_bond_angstrom": 2.708}, "La": {"anions_around": 5.65, "median_bond_angstrom": 2.419}}, "largest_force_left_ev_angstrom": 0.046, "structure_from_learned_potential": {"lattice_angstrom": [[12.716, 0.0, 0.0], [0.0, 12.716, 0.0], [0.0, 0.0, 12.716]], "sites_fractional": [["Ba", 0.1061, 0.0362, 0.4832], ["O", 0.6401, 0.5838, 0.3333], ["O", 0.5545, 0.6795, 0.8199], ["Ba", 0.5252, 0.9684, 0.9069], ["La", 0.2778, 0.9081, 0.75], ["O", 0.4481, 0.982, 0.7005], ["Ba", 0.1846, 0.7219, 0.5139], ["O", 0.7337, 0.2355, 0.314], ["O", 0.1769, 0.5545, 0.3984], ["O", 0.9903, 0.0677, 0.2958], ["La", 0.0698, 0.4186, 0.0982], ["Ba", 0.5811, 0.0896, 0.3004], ["La", 0.0137, 0.4769, 0.3877], ["O", 0.2557, 0.4973, 0.7308], ["La", 0.0322, 0.8959, 0.2251], ["La", 0.6224, 0.3904, 0.3175], ["O", 0.6976, 0.7895, 0.5624], ["La", 0.1598, 0.1259, 0.9027], ["Ba", 0.3769, 0.1179, 0.1064], ["O", 0.2559, 0.9638, 0.5781], ["O", 0.1492, 0.0235, 0.1072], ["Ba", 0.3211, 0.9161, 0.3094], ["O", 0.9021, 0.4161, 0.039], ["O", 0.6879, 0.304, 0.8931], ["O", 0.3924, 0.9006, 0.1135], ["O", 0.197, 0.5409, 0.0497], ["O", 0.6802, 0.3989, 0.1483], ["Ba", 0.4858, 0.7149, 0.0225], ["La", 0.2429, 0.8825, 0.0282], ["La", 0.1117, 0.1761, 0.205], ["La", 0.7083, 0.6023, 0.5238], ["La", 0.5144, 0.3724, 0.5608], ["O", 0.3099, 0.7634, 0.9064], ["O", 0.3145, 0.743, 0.6728], ["Ba", 0.469, 0.8161, 0.5581], ["O", 0.3475, 0.7512, 0.4076], ["O", 0.6496, 0.835, 0.9844], ["Ba", 0.9122, 0.0243, 0.7272], ["Ba", 0.6499, 0.1754, 0.752], ["La", 0.1854, 0.3625, 0.6311], ["O", 0.2285, 0.3331, 0.1967], ["O", 0.4504, 0.4303, 0.39], ["O", 0.0687, 0.2376, 0.0273], ["Ba", 0.8442, 0.3791, 0.6194], ["O", 0.1069, 0.9868, 0.806], ["O", 0.9924, 0.3213, 0.2662], ["O", 0.7492, 0.0018, 0.3604], ["O", 0.5747, 0.0734, 0.0834], ["La", 0.2029, 0.6268, 0.2257], ["La", 0.4318, 0.6016, 0.7207], ["La", 0.4593, 0.611, 0.3639], ["O", 0.7152, 0.98, 0.7632], ["O", 0.513, 0.5987, 0.5531], ["O", 0.517, 0.4255, 0.7294], ["O", 0.7983, 0.1645, 0.0581], ["O", 0.7661, 0.5526, 0.6944], ["Ba", 0.6704, 0.9858, 0.5635], ["La", 0.6168, 0.2493, 0.0478], ["Ba", 0.8595, 0.831, 0.4266], ["Ba", 0.6659, 0.4961, 0.8515], ["La", 0.8587, 0.1294, 0.3978], ["O", 0.3138, 0.0278, 0.9176], ["O", 0.5527, 0.1904, 0.576], ["O", 0.4782, 0.2598, 0.2469], ["O", 0.4754, 0.9883, 0.4417], ["O", 0.0773, 0.8612, 0.396], ["O", 0.8735, 0.8151, 0.2152], ["O", 0.1885, 0.249, 0.7712], ["O", 0.3298, 0.2839, 0.5429], ["Ba", 0.3819, 0.4334, 0.0998], ["Ba", 0.3749, 0.3322, 0.8281], ["Ba", 0.8895, 0.2635, 0.9071], ["La", 0.2365, 0.6001, 0.8868], ["O", 0.3887, 0.609, 0.1944], ["O", 0.0275, 0.5555, 0.218], ["O", 0.8756, 0.5995, 0.42], ["O", 0.1762, 0.795, 0.1775], ["O", 0.8396, 0.2057, 0.7155], ["O", 0.2496, 0.1271, 0.336], ["Ba", 0.718, 0.7766, 0.7917], ["Ba", 0.8236, 0.6188, 0.2158], ["O", 0.6822, 0.4099, 0.4987], ["Ba", 0.7488, 0.9596, 0.1019], ["La", 0.3277, 0.2978, 0.3466], ["La", 0.3946, 0.0942, 0.5628], ["La", 0.8387, 0.2992, 0.1686], ["O", 0.8982, 0.0123, 0.5343], ["O", 0.4443, 0.2638, 0.9927], ["O", 0.03, 0.3752, 0.545], ["O", 0.3914, 0.5274, 0.9167]]}, "structure_after_r2scan": {"lattice_angstrom": [[12.866, 0.79, -0.9], [0.79, 11.961, 0.314], [-0.9, 0.314, 12.947]], "sites_fractional": [["Ba", 0.1031, 0.1172, 0.545], ["O", 0.6231, 0.5853, 0.3244], ["O", 0.6307, 0.6254, 0.8367], ["Ba", 0.4901, 0.9317, 0.9672], ["La", 0.2964, 0.935, 0.7524], ["O", 0.4452, 0.017, 0.7546], ["Ba", 0.2185, 0.7236, 0.5366], ["O", 0.6896, 0.2137, 0.2147], ["O", 0.1634, 0.4968, 0.4048], ["O", 0.0216, 0.067, 0.3585], ["La", 0.061, 0.4367, 0.0422], ["Ba", 0.5397, 0.0584, 0.2818], ["La", 0.9768, 0.466, 0.3687], ["O", 0.2405, 0.5383, 0.6896], ["La", 0.024, 0.9318, 0.2259], ["La", 0.6087, 0.3823, 0.2884], ["O", 0.6985, 0.7918, 0.5367], ["La", 0.2063, 0.1773, 0.8486], ["Ba", 0.3008, 0.1642, 0.1102], ["O", 0.2745, 0.9729, 0.5771], ["O", 0.1531, 0.0499, 0.177], ["Ba", 0.2865, 0.9677, 0.3618], ["O", 0.8968, 0.3786, 0.991], ["O", 0.7021, 0.2315, 0.9733], ["O", 0.3864, 0.94, 0.1929], ["O", 0.1673, 0.5448, 0.9626], ["O", 0.6252, 0.4358, 0.106], ["Ba", 0.5462, 0.6279, 0.0082], ["La", 0.2634, 0.8787, 0.0778], ["La", 0.0797, 0.204, 0.2563], ["La", 0.7136, 0.6094, 0.5009], ["La", 0.5684, 0.3627, 0.559], ["O", 0.3511, 0.7542, 0.9721], ["O", 0.349, 0.7471, 0.7176], ["Ba", 0.4927, 0.8348, 0.5747], ["O", 0.3563, 0.7676, 0.4368], ["O", 0.6722, 0.7926, 0.028], ["Ba", 0.926, 0.0007, 0.7285], ["Ba", 0.6503, 0.1197, 0.8046], ["La", 0.1969, 0.4012, 0.5755], ["O", 0.188, 0.3481, 0.1796], ["O", 0.4789, 0.4294, 0.3909], ["O", 0.1119, 0.2603, 0.9657], ["Ba", 0.8641, 0.2928, 0.6001], ["O", 0.1198, 0.0411, 0.7535], ["O", 0.9073, 0.3168, 0.2841], ["O", 0.7375, 0.9994, 0.3486], ["O", 0.5489, 0.0722, 0.0789], ["La", 0.134, 0.6451, 0.2522], ["La", 0.4947, 0.5927, 0.7222], ["La", 0.4498, 0.627, 0.3618], ["O", 0.7585, 0.939, 0.7837], ["O", 0.5308, 0.603, 0.5464], ["O", 0.5528, 0.4018, 0.7361], ["O", 0.9081, 0.1222, 0.1409], ["O", 0.7383, 0.4564, 0.6264], ["Ba", 0.6867, 0.0124, 0.5452], ["La", 0.546, 0.2586, 0.0506], ["Ba", 0.8827, 0.8316, 0.4203], ["Ba", 0.7413, 0.4078, 0.8274], ["La", 0.8311, 0.1501, 0.3626], ["O", 0.2854, 0.0168, 0.9443], ["O", 0.5675, 0.1763, 0.6179], ["O", 0.4483, 0.2902, 0.2081], ["O", 0.4727, 0.0165, 0.4617], ["O", 0.09, 0.7875, 0.3659], ["O", 0.8717, 0.8391, 0.2222], ["O", 0.2441, 0.2285, 0.6801], ["O", 0.3689, 0.3347, 0.5376], ["Ba", 0.3385, 0.466, 0.0783], ["Ba", 0.3871, 0.351, 0.7842], ["Ba", 0.9492, 0.1648, 0.9551], ["La", 0.2586, 0.6397, 0.8466], ["O", 0.3101, 0.5653, 0.2475], ["O", 0.9894, 0.5484, 0.1917], ["O", 0.8626, 0.617, 0.4045], ["O", 0.1269, 0.8028, 0.1391], ["O", 0.8387, 0.1906, 0.7725], ["O", 0.2293, 0.1988, 0.3891], ["Ba", 0.7645, 0.7585, 0.8752], ["Ba", 0.7895, 0.667, 0.196], ["O", 0.7056, 0.2851, 0.4419], ["Ba", 0.7474, 0.0039, 0.1245], ["La", 0.3123, 0.3656, 0.3417], ["La", 0.3927, 0.1353, 0.5795], ["La", 0.7986, 0.3147, 0.1164], ["O", 0.8844, 0.0705, 0.5435], ["O", 0.3691, 0.2673, 0.9574], ["O", 0.0295, 0.3499, 0.5223], ["O", 0.4105, 0.5289, 0.8859]]}, "run_times": ["r²SCAN and HSE06 on the channel's crystal in our DFT code (4 atoms): 11 s on 16 vCPUs (Intel Xeon).", "melt, quench and vibrations of the glass with PET-MAD, 6 runs (90 atoms): 2,168 to 2,321 s each on 4 vCPUs (AMD EPYC).", "r²SCAN relaxation of the glass in our DFT code, 6 runs (90 atoms): 273 to 904 s each on 16 vCPUs (AMD EPYC, Intel Xeon).", "levels of the glass in our DFT code, once with HSE06 and twice with dielectric-dependent PBE0, 6 runs (90 atoms): 292 to 607 s each on 16 vCPUs (AMD EPYC, Intel Xeon).", "melt and quench of the insulator on the channel with PET-MAD, 10 runs (267 atoms): 807 to 1,455 s each on 16 vCPUs (AMD EPYC).", "r²SCAN relaxation of the stack in our DFT code, 10 runs (357 atoms): 957 to 1,558 s each on 16 vCPUs (Intel Xeon)."]}